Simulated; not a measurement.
{"formula": "TlFeCr2O8", "space_group": "C2/m", "property": "relaxed structure and formation energy", "method": {"name": "r²SCAN+U (U = 2.5 eV on Fe and 1 eV on Cr)", "program": "our DFT code", "known_error": "On oxides and halides with a U in our tests, it missed measured formation enthalpies by 0.03 eV per atom and volumes by 1% on average. Its competing phases and elements may have used any of our builds. Put on one zero, their energies agreed within 0.13 meV per atom in nine of ten, but about one magnetic run in fifty ended in another state."}, "notes": ["A learned potential took the relaxation's first steps, and DFT finished it. No distortion of lower symmetry was looked for, except any that an order of spins or orbitals brings, so the crystal may be unstable against one.", "The values with spin–orbit coupling rest on a further run, with no atom moved and the spins started along c. All the others leave it out. In our tests on six compounds, our DFT code and VASP differed by 0.01 eV per atom on average in the coupling's effect on the formation energy.", "The hull is built from a list of measured and predicted phases of these elements, in the same method. Most of those were relaxed by a learned potential and then loosely by DFT, which in a few left the potential's cell as it was.", "The energies of the metals with a U, and of O₂, F₂ and Cl₂, each have a shift that is fitted to measured formation enthalpies.", "A label such as O1 counts that element's sites, in the structure's order.", "The formation energy is relative to hcp Tl, Fe's fitted energy, Cr's fitted energy and O₂'s fitted energy.", "The relaxed crystal is itself among the listed phases, one from the Materials Project.", "Its gap is called direct or indirect in the zone of the magnetic cell, which is twice as large as the crystal's primitive cell and folds its bands.", "In our tests on oxides, the gap in r²SCAN with a U missed measured ones by 0.5 eV on average, and was about as often too wide as too narrow.", "r²SCAN+U can choose the wrong magnetic order, or give one to a crystal that really has none."], "caution": "Some of these results are doubtful; see the notes after them.", "values": {"formation_energy_eV_per_atom": -1.62, "energy_above_hull_meV_per_atom": 0, "band_gap_eV": 2.24, "gap_is_direct": true, "least_direct_gap_eV": 2.24, "density_g_per_cm3": 4.38, "volume_Å3_per_atom": 15.55, "magnetic_order": "antiferromagnetic", "kind_of_order_is_decided_in_this_method": true, "net_moment_μB_per_formula_unit": 0.0, "formation_energy_with_spin_orbit_eV_per_atom": -1.603, "band_gap_with_spin_orbit_eV": 2.23, "dimensions_of_bonding": 3, "is_polar": false, "nearest_neighbours_Å": {"Cr–O": 1.6, "Fe–O": 1.98, "Tl–O": 2.85}, "neighbours": {"Tl": "10 O (4 at 2.85, 2 at 2.98 and 4 at 3.23 Å)", "Fe": "6 O (2 at 1.98 and 4 at 2.00 Å) [FeO₆ octahedron]", "Cr": "4 O (1 at 1.60, 1 at 1.64 and 2 at 1.67 Å) [CrO₄ tetrahedron]", "O1": "1 Cr at 1.64 Å and 1 Fe at 1.98 Å (Cr–O–Fe 150°)", "O2": "1 Cr at 1.60 Å and 3 Tl (1 at 2.98 and 2 at 3.23 Å)", "O3": "1 Cr at 1.67 Å, 1 Fe at 2.00 Å (Cr–O–Fe 137°) and 1 Tl at 2.85 Å"}, "shortest_distances_of_other_pairs_Å": {"Fe–Cr": 3.41, "Tl–Cr": 3.7, "Tl–Fe": 3.91}, "lowest_mixture_of_other_formulas": [{"formula": "TlCrO4", "space_group": "Pnma", "share_of_atoms": 0.375, "formation_energy_eV_per_atom": -1.44, "structure_is_from": "the Materials Project"}, {"formula": "TlCr3O8", "space_group": "C2/m", "share_of_atoms": 0.25, "formation_energy_eV_per_atom": -1.77, "structure_is_from": "the Materials Project"}, {"formula": "Fe2Cr3O12", "space_group": "Pbcn", "share_of_atoms": 0.236, "formation_energy_eV_per_atom": -1.631, "structure_is_from": "the Materials Project"}, {"formula": "Fe2O3", "space_group": "R-3c", "share_of_atoms": 0.139, "formation_energy_eV_per_atom": -1.703, "structure_is_from": "the Materials Project"}], "energy_above_that_mixture_meV_per_atom": -16}, "structure": {"cell": {"a": 8.698, "b": 5.509, "c": 7.824, "beta": 95.3}, "sites": [["Tl", "2a", 0, 0, 0], ["Fe", "2c", 0, 0, 0.5], ["Cr", "4i", 0.3746, 0, 0.7041], ["O", "4i", 0.2263, 0, 0.5592], ["O", "4i", 0.321, 0, 0.8943], ["O", "8j", 0.02, 0.2517, 0.3198]], "relaxed_in": "r²SCAN+U (U = 2.5 eV on Fe and 1 eV on Cr)", "before_relaxation": {"source": "a calculated one from the Materials Project", "space_group": "C2/m", "cell": {"a": 8.947, "b": 5.561, "c": 8.288, "beta": 94.49}, "sites": [["Tl", "2a", 0, 0, 0], ["Fe", "2c", 0, 0, 0.5], ["Cr", "4i", 0.3689, 0, 0.6941], ["O", "4i", 0.2223, 0, 0.5583], ["O", "4i", 0.315, 0, 0.8775], ["O", "8j", 0.0265, 0.2508, 0.3291]]}}, "notes_on_the_results": {"notes": ["Through its 10 O, Tl shares edges with 6 Tl, 2 Fe and 4 Cr, and corners with 2 Cr. Through its 6 O, Fe shares edges with 2 Tl, and corners with 6 Cr. Through its 4 O, Cr shares edges with 2 Tl, and corners with 1 Tl and 3 Fe.", "Learned potentials relaxed some other structures of this formula and put them higher, and DFT didn't calculate them, so one may still be lower. The nearest is in space group Pnma, and is estimated to lie about 30 meV per atom higher.", "Occupations of the d shells' natural orbitals, out of 1 for each spin, with U = 1 eV on Cr and 2.5 eV on Fe: Fe, majority 0.99 × 3, 0.98 × 2 and minority 0.24 × 2, 0.10, 0.09, 0.08; Cr, majority 0.45, 0.44, 0.43 × 2, 0.42 and minority 0.44 × 3, 0.43, 0.40."]}, "run_times": {"relaxation_and_ground_state": ["Our DFT code, r²SCAN+U single point, 8 runs: from 9 s (12 atoms, 36 k-points, light settings) to 25 s (24 atoms, 16 k-points, spin-polarised, light settings) on 4 vCPUs (Intel Xeon), summing to 2.1 min.", "Our DFT code, r²SCAN+U single point, 2 runs (24 atoms, spin-polarised, light settings): 9 s (16 k-points) and 11 s (18 k-points) on 16 vCPUs (Intel Xeon).", "Our DFT code, r²SCAN+U relaxation, 4 runs (spin-polarised): from 13 s (12 atoms, 196 k-points, 2 steps) to 67 s (24 atoms, 120 k-points, 5 steps) on 16 vCPUs, summing to 2.0 min.", "Our DFT code, r²SCAN+U single point with band energies, 3 runs (24 atoms, spin-polarised): from 12 s (16 k-points, bands at 9 k-points) to 23 s (120 k-points, bands at 66 k-points) on 16 vCPUs, summing to 57 s.", "Our DFT code, r²SCAN+U+SOC single point with band energies (24 atoms, 16 k-points, bands at 9 k-points): 41 s on 16 vCPUs (Intel Xeon).", "Together these used 72 vCPU-minutes."]}}